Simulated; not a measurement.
{"material": "amorphous SiO₂/largely crystalline HfO₂ with an oxide layer of 50% Be and 50% Ho, at 10.9×10¹⁴ cations/cm²", "family": "thinner and thicker dipole layers between amorphous silica and largely crystalline hafnia", "design": {"dopant": "Ho", "codopant": "Be", "share": 50, "cations": 12}, "added_cations_1e14_per_cm2": {"Be": 5.44, "Ho": 5.44}, "method": "Learned potentials made this structure. NEP89 quenched the two films, and PET-MAD relaxed them, and then, with every mass set to 25 u, melted the middle of the stack at 5000 K, held it at 3200 K for 4.5 ps, cooled it to 1400 K in 9 ps and then to 100 K, and relaxed it. r²SCAN in our DFT code at 500 eV (PAW, Γ point, dipole correction) then relaxed it for up to 12 steps, towards 0.12 eV/Å. Atoms tagged 0 stayed where the potentials put them, and those tagged 2 moved as one body. The undoped stacks' and crystalline oxides' values were calculated beforehand in our DFT code, with the same PAW files. A threshold shift is the vacuum step of a blank, which is the same stack with a layer of HfO₂, less this stack's. The learned potential is poor for open 4f shells, so it melted Y in place of Ho, and only the DFT relaxation tells the two apart. There Ho is trivalent, with its 4f electrons held in the core, so their levels are left out of the gap. The blank's layer has as many cations as this one. What HSE06 adds to the blank is taken from a blank with eight. No cell was tested for whether bonds still join the silica to the hafnia.", "check_against_measurements": "At this dose the method failed its check. With La, Al and Y, mean shifts from the blank were 0.37 V off, where predicting no shift gives 0.29, though the three came out in the measured order. From the stack with no layer, which wasn't the check's zero, they were 0.20 V off. The measured values were interpolated or scaled from other doses, and the other elements and quantities are unchecked at this one. No measured shift was compared for Be. No measured shift was compared for Ho.", "limits": "There is no silicon channel, gate metal or fixed charge, and the layer was put at the interface by hand. The potentials have no explicit long-range electrostatics. PET-MAD's energies favour large dipoles more than r²SCAN's do, so it probably exaggerates differences between layers. The slab's free faces can set its gap. The melt's height is fixed by an assumed volume for each oxide, which the added thickness mostly repeats.", "note": "This is one small glass. Its step scatters from glass to glass by 0.6 to 1.2 V, depending on the layer, so only the mean of many is a prediction. A state's shares are as our DFT code divides it among the atoms, and another division would give other shares.", "caution": "Some of these results are doubtful; see the notes after them.", "zero_of_the_shifts": "The blank only adds HfO₂ to HfO₂, which should shift nothing, yet its vacuum step lies 0.41 ± 0.05 V from that of the stack with no layer, for an unknown cause. So the zero of these shifts is unsure by about that much, and those from the blank were mostly more negative than the measured ones. This layer's mean shift is negative from the blank and positive from the stack with no layer, so the calculation doesn't show which way it moves a threshold.", "threshold_shift_of_all_cells_V": {"mean": -0.375, "standard_error": 0.075, "cells": 128, "mean_from_the_stack_with_no_layer": 0.035}, "r2SCAN": {"vacuum_step_hafnia_less_silica_eV": -1.208, "slab_gap_eV": 4.176, "highest_filled_state_shares": {"O": 0.95, "Si": 0.02, "Hf": 0.01, "Be": 0.02, "Ho": 0.0}, "lowest_empty_state_shares": {"O": 0.4, "Si": 0.0, "Hf": 0.6, "Be": 0.0, "Ho": 0.0}, "threshold_shift_V": -0.623, "largest_force_left_eV_per_angstrom": 0.275, "dopants": {"Be": {"effective_coordination_number": 3.23, "oxygen_bond_angstrom": 1.594, "share_of_its_oxygens_on_Si": 0.35, "share_of_its_oxygens_on_Hf": 0.7}, "Ho": {"effective_coordination_number": 5.3, "oxygen_bond_angstrom": 2.257, "share_of_its_oxygens_on_Si": 0.68, "share_of_its_oxygens_on_Hf": 0.32}}, "Si_O_Si_bridges": 40, "oxygens_on_one_Si": 17, "O_O_bonds": 0}, "structure_from_the_learned_potentials": {"cell_angstrom": [10.5, 10.5, 29.0], "elements": "O Si O Si O O O Si Si Si Si O O O O O O O Si O O O O O O O O Si Si O O O Si Si Si Si O O O O O Si O Si Si O O Si O O O Si Si Si O O Si O O O O O O O O O O Si Si O O Si O O O Hf Hf O O O O Hf Hf O O Hf O O O Hf Hf O Hf O O O O O O Hf Hf Hf O Hf Hf O O O O O O O O O Hf Hf Hf O O O O Hf Hf O O O Hf O O Hf O Hf Hf O Hf O O O O Hf O O O O Be O O Be O Be Ho O O Be Ho O O Be O Ho O O Ho Ho O Be O O Ho O O", "tags": "000111001000100001110011001000101100001100001110000111111100111110111110122111221122221221111121112222111211111111122221222222111121212122122222111111111111111111111111111", "positions_angstrom": [[5.39, 8.342, 5.673], [2.246, 3.444, 5.757], [2.34, 6.485, 7.741], [1.977, 8.592, 11.527], [8.993, 5.38, 10.428], [6.433, 7.485, 16.934], [1.194, 2.421, 5.039], [0.856, 8.887, 6.255], [7.724, 4.546, 9.927], [4.861, 2.137, 6.371], [2.404, 6.354, 6.112], [0.125, 1.775, 7.364], [7.171, 1.358, 12.289], [1.341, 10.381, 5.818], [5.27, 7.155, 7.988], [6.27, 3.005, 6.383], [5.158, 4.375, 8.232], [3.483, 8.604, 12.176], [2.402, 0.884, 10.752], [5.864, 9.65, 12.469], [3.773, 2.955, 5.464], [7.704, 4.504, 8.267], [5.154, 5.735, 15.288], [8.898, 7.512, 13.585], [3.962, 6.274, 5.743], [1.108, 8.76, 7.853], [2.345, 7.765, 10.128], [6.443, 4.4, 7.236], [5.823, 9.786, 6.287], [7.312, 9.922, 5.698], [7.168, 0.489, 9.797], [1.628, 7.661, 5.517], [0.727, 8.654, 14.096], [0.917, 4.264, 14.852], [0.986, 2.712, 8.344], [5.941, 8.342, 8.844], [6.418, 5.698, 6.244], [5.719, 9.681, 7.915], [1.488, 10.066, 11.091], [9.152, 9.629, 10.688], [4.353, 1.982, 7.922], [0.433, 1.247, 5.861], [5.031, 0.62, 5.813], [8.786, 10.09, 6.25], [6.992, 1.797, 10.748], [5.118, 8.323, 10.238], [5.545, 2.412, 10.256], [1.553, 7.498, 8.754], [9.752, 8.802, 5.987], [9.444, 0.815, 5.399], [1.853, 4.984, 5.422], [8.843, 6.12, 14.476], [0.011, 5.251, 9.943], [4.687, 9.435, 11.423], [8.003, 3.01, 10.395], [5.322, 9.925, 15.537], [6.324, 4.57, 14.958], [3.492, 3.889, 10.037], [0.121, 3.906, 8.992], [8.699, 10.322, 7.866], [7.508, 8.361, 9.144], [6.413, 5.274, 10.477], [1.4, 2.928, 13.987], [0.24, 6.64, 9.111], [1.753, 1.712, 9.481], [2.088, 3.343, 7.356], [1.049, 5.147, 11.128], [8.257, 9.847, 9.383], [4.577, 3.077, 9.143], [10.072, 5.011, 14.286], [5.808, 3.159, 14.459], [5.295, 6.881, 6.387], [3.666, 9.959, 17.923], [7.73, 0.595, 23.957], [7.402, 9.345, 22.143], [4.283, 5.856, 19.912], [7.31, 7.122, 18.763], [6.05, 7.652, 20.21], [10.171, 0.6, 23.906], [4.873, 9.352, 21.947], [0.86, 7.558, 20.325], [10.147, 5.968, 19.703], [1.039, 4.095, 22.432], [2.479, 4.094, 23.959], [4.92, 7.6, 23.905], [8.876, 5.845, 23.532], [6.511, 9.961, 18.403], [7.73, 4.095, 23.961], [2.152, 2.345, 22.144], [6.953, 9.36, 16.551], [6.762, 3.838, 18.43], [0.956, 7.915, 12.592], [4.401, 2.431, 19.944], [3.306, 4.072, 20.38], [2.48, 0.594, 23.958], [3.139, 7.78, 16.474], [7.995, 10.433, 15.209], [2.326, 8.88, 14.381], [7.402, 2.347, 22.145], [3.624, 5.845, 23.533], [3.625, 9.344, 23.532], [6.289, 4.097, 22.433], [0.253, 8.249, 15.628], [9.783, 2.053, 19.783], [2.132, 7.54, 18.133], [2.152, 9.345, 22.144], [0.064, 1.7, 17.955], [8.727, 0.248, 19.878], [2.318, 2.692, 18.471], [3.605, 7.816, 19.587], [2.524, 5.625, 18.756], [8.823, 7.622, 19.999], [3.461, 0.616, 20.075], [0.488, 4.052, 19.988], [2.033, 0.608, 18.55], [1.039, 0.595, 22.433], [8.876, 2.346, 23.534], [10.171, 4.101, 23.902], [10.125, 2.352, 21.948], [1.768, 0.538, 16.462], [7.73, 7.595, 23.958], [1.04, 7.596, 22.43], [8.875, 9.345, 23.533], [2.48, 7.594, 23.956], [10.124, 9.354, 21.946], [10.123, 5.854, 21.947], [4.81, 9.572, 19.658], [8.27, 5.344, 19.016], [0.192, 6.746, 17.925], [3.312, 9.916, 15.803], [2.152, 5.844, 22.144], [10.027, 9.208, 19.799], [6.289, 7.595, 22.432], [0.742, 0.602, 20.272], [6.289, 0.595, 22.432], [5.281, 2.565, 18.212], [7.402, 5.844, 22.146], [10.171, 7.6, 23.903], [0.948, 9.343, 18.339], [3.625, 2.344, 23.534], [4.874, 2.351, 21.95], [4.92, 4.099, 23.905], [4.921, 0.597, 23.904], [4.873, 5.854, 21.948], [2.366, 1.722, 13.645], [7.958, 2.31, 18.953], [5.912, 4.079, 20.317], [7.27, 0.679, 19.356], [10.39, 10.03, 13.883], [1.111, 2.797, 17.377], [8.453, 9.514, 12.741], [5.56, 5.727, 18.349], [8.807, 6.523, 16.036], [5.788, 6.033, 16.726], [4.472, 5.912, 10.261], [2.475, 1.852, 12.043], [3.503, 0.935, 14.335], [2.117, 4.117, 19.301], [3.921, 0.174, 10.644], [5.75, 1.077, 13.98], [8.858, 8.813, 17.517], [6.818, 4.549, 16.542], [3.535, 6.807, 14.225], [10.095, 10.354, 16.192], [7.482, 5.279, 14.081], [9.807, 7.44, 16.704], [0.828, 3.854, 16.395], [6.026, 0.745, 20.354], [2.442, 4.145, 12.229], [3.887, 5.782, 12.29], [2.118, 5.281, 14.381]]}, "structure_after_r2SCAN": {"cell_angstrom": [10.5, 10.5, 29.0], "elements": "O Si O Si O O O Si Si Si Si O O O O O O O Si O O O O O O O O Si Si O O O Si Si Si Si O O O O O Si O Si Si O O Si O O O Si Si Si O O Si O O O O O O O O O O Si Si O O Si O O O Hf Hf O O O O Hf Hf O O Hf O O O Hf Hf O Hf O O O O O O Hf Hf Hf O Hf Hf O O O O O O O O O Hf Hf Hf O O O O Hf Hf O O O Hf O O Hf O Hf Hf O Hf O O O O Hf O O O O Be O O Be O Be Ho O O Be Ho O O Be O Ho O O Ho Ho O Be O O Ho O O", "tags": "000111001000100001110011001000101100001100001110000111111100111110111110122111221122221221111121112222111211111111122221222222111121212122122222111111111111111111111111111", "positions_angstrom": [[5.39, 8.342, 5.673], [2.246, 3.444, 5.757], [2.34, 6.485, 7.741], [1.89, 8.609, 11.453], [8.978, 5.414, 10.423], [6.076, 7.58, 16.514], [1.194, 2.421, 5.039], [0.856, 8.887, 6.255], [7.687, 4.614, 9.923], [4.861, 2.137, 6.371], [2.404, 6.354, 6.112], [0.125, 1.775, 7.364], [7.144, 1.373, 12.23], [1.341, 10.381, 5.818], [5.27, 7.155, 7.988], [6.27, 3.005, 6.383], [5.158, 4.375, 8.232], [3.386, 8.68, 12.156], [2.326, 0.865, 10.653], [5.726, 9.775, 12.382], [3.773, 2.955, 5.464], [7.704, 4.504, 8.267], [4.862, 5.934, 14.798], [9.081, 7.639, 13.356], [3.962, 6.274, 5.743], [1.108, 8.76, 7.853], [2.39, 7.803, 10.079], [6.443, 4.4, 7.236], [5.823, 9.786, 6.287], [7.312, 9.922, 5.698], [7.12, 0.541, 9.75], [1.628, 7.661, 5.517], [0.166, 8.524, 13.78], [0.641, 4.32, 14.528], [0.986, 2.712, 8.344], [5.941, 8.342, 8.844], [6.418, 5.698, 6.244], [5.719, 9.681, 7.915], [1.397, 10.068, 10.995], [9.119, 9.752, 10.662], [4.353, 1.982, 7.922], [0.433, 1.247, 5.861], [5.031, 0.62, 5.813], [8.786, 10.09, 6.25], [6.942, 1.851, 10.699], [5.08, 8.33, 10.217], [5.473, 2.429, 10.273], [1.553, 7.498, 8.754], [9.752, 8.802, 5.987], [9.444, 0.815, 5.399], [1.853, 4.984, 5.422], [8.632, 6.19, 14.123], [0.0, 5.245, 9.949], [4.58, 9.457, 11.337], [7.936, 3.074, 10.401], [4.933, 10.02, 15.25], [6.011, 4.769, 14.435], [3.449, 3.914, 9.979], [0.121, 3.906, 8.992], [8.699, 10.322, 7.866], [7.498, 8.392, 9.176], [6.37, 5.359, 10.425], [1.148, 2.987, 13.7], [0.253, 6.641, 9.132], [1.748, 1.677, 9.379], [2.088, 3.343, 7.356], [1.026, 5.103, 11.131], [8.226, 9.896, 9.36], [4.543, 3.088, 9.123], [9.789, 5.054, 13.962], [5.471, 3.389, 13.839], [5.295, 6.881, 6.387], [3.171, 10.062, 17.528], [7.106, 0.714, 23.481], [6.778, 9.464, 21.668], [3.736, 5.951, 19.418], [6.737, 7.169, 18.395], [5.425, 7.706, 19.772], [9.546, 0.719, 23.43], [4.249, 9.47, 21.471], [0.259, 7.685, 19.865], [9.569, 6.049, 19.292], [0.415, 4.214, 21.956], [1.855, 4.213, 23.483], [4.296, 7.719, 23.43], [8.251, 5.964, 23.056], [6.012, 9.992, 18.052], [7.106, 4.214, 23.485], [1.528, 2.464, 21.669], [6.568, 9.469, 16.221], [6.208, 3.919, 17.922], [0.859, 7.802, 12.365], [3.814, 2.552, 19.453], [2.743, 4.213, 19.952], [1.856, 0.713, 23.482], [2.802, 7.829, 16.095], [7.579, 10.581, 14.87], [1.799, 9.058, 14.102], [6.778, 2.466, 21.669], [3.0, 5.964, 23.058], [3.001, 9.463, 23.056], [5.665, 4.216, 21.958], [-0.052, 8.276, 15.446], [9.217, 2.146, 19.311], [1.616, 7.617, 17.646], [1.528, 9.464, 21.668], [-0.448, 1.758, 17.506], [8.164, 0.377, 19.485], [1.82, 2.754, 18.121], [3.021, 7.913, 19.131], [2.014, 5.705, 18.252], [8.235, 7.721, 19.57], [2.913, 0.71, 19.686], [-0.032, 4.169, 19.562], [1.525, 0.681, 18.181], [0.414, 0.714, 21.957], [8.252, 2.465, 23.058], [9.546, 4.22, 23.427], [9.5, 2.471, 21.472], [1.355, 0.766, 16.079], [7.106, 7.714, 23.482], [0.415, 7.714, 21.954], [8.251, 9.464, 23.057], [1.855, 7.713, 23.481], [9.499, 9.473, 21.471], [9.499, 5.973, 21.471], [4.256, 9.663, 19.239], [7.718, 5.405, 18.604], [-0.33, 6.781, 17.551], [2.885, 10.06, 15.435], [1.528, 5.963, 21.668], [9.44, 9.312, 19.276], [5.665, 7.714, 21.957], [0.159, 0.693, 19.814], [5.664, 0.714, 21.956], [4.712, 2.684, 17.705], [6.778, 5.963, 21.67], [9.546, 7.719, 23.427], [0.468, 9.442, 17.885], [3.0, 2.463, 23.058], [4.25, 2.47, 21.474], [4.296, 4.218, 23.429], [4.296, 0.716, 23.429], [4.249, 5.973, 21.473], [2.109, 1.796, 13.433], [7.396, 2.396, 18.476], [5.324, 4.199, 19.811], [6.722, 0.778, 18.947], [9.993, 10.039, 13.647], [0.693, 2.769, 16.929], [8.137, 9.816, 12.556], [5.038, 5.816, 17.826], [8.396, 6.645, 15.633], [5.368, 6.182, 16.262], [4.406, 5.938, 10.136], [2.376, 1.882, 11.883], [3.286, 1.106, 14.129], [1.57, 4.231, 18.866], [3.833, 0.161, 10.52], [5.536, 1.206, 13.818], [8.452, 9.068, 17.2], [6.439, 4.599, 16.031], [3.128, 6.98, 13.946], [9.753, 10.418, 15.846], [7.228, 5.507, 13.612], [9.436, 7.458, 16.336], [0.454, 3.929, 16.058], [5.444, 0.894, 19.877], [2.499, 4.151, 12.139], [3.761, 5.898, 12.107], [1.86, 5.332, 14.13]]}, "notes_on_the_results": {"known_limit": "Where our DFT code holds a lanthanide's 4f shell in the core, it uses pslibrary's PAW files with an added f projector. That projector was set by agreement with VASP, so a repeat in VASP isn't wholly independent. "}, "run_times": ["melt and quench of 2 cells with the learned potential PET-MAD, 64 runs (171 atoms): 2,297 to 5,352 s each on 4 vCPUs (AMD EPYC, Intel Xeon).", "r²SCAN relaxation in our DFT code, 128 runs (171 atoms): 134 to 730 s each on 16 vCPUs (AMD EPYC, Intel Xeon).", "HSE06 single point in our DFT code, 4 runs (171 atoms): 404 to 484 s each on 16 vCPUs (AMD EPYC)."]}